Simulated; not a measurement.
{"formula": "In2Cr2TiS6", "space_group": "C2/m", "property": "effective masses", "method": {"name": "r²SCAN without spin–orbit coupling or phonons, as the bare bands' conductivity masses, averaged over each edge's carriers at 300 K", "program": "The DFT code and BoltzTraP2 26.3.1", "known_error": "We have no test on magnets, whose masses depend strongly on the functional."}, "notes": ["A carrier's mass is the harmonic mean over directions.", "The distance to the next band is the least at one k-point, among the states within 0.1 eV of the edge.", "The masses are averaged over magnetic domains.", "Spin–orbit coupling on its heavy atoms can change the masses markedly.", "The moments are held in their order, which a real crystal may have lost at 300 K. Another order, even of nearly the same energy, can halve or double a heavy mass.", "The remaining notes are on the crystal's structure and ground state.", "r²SCAN can choose the wrong magnetic order, or give one to a crystal that really has none."], "caution": "Some of these results are doubtful; see the notes after them.", "structure": {"cell": {"a": 6.035, "b": 10.507, "c": 7.619, "beta": 105.29}, "sites": [["In", "4g", 0, 0.1633, 0], ["Cr", "4h", 0, 0.3316, 0.5], ["Ti", "2c", 0, 0, 0.5], ["S", "4i", 0.2766, 0, 0.3168], ["S", "8j", 0.2289, 0.1674, 0.6846]], "relaxed_in": "r²SCAN", "starting_structure": "a calculated one from the Alexandria database"}, "values": {"electron_mass_mₑ": 2.7, "electron_masses_by_direction_mₑ": {"along b": 1.9, "at 2° from [101]": 2.6, "at 16° from [10−1]": 5.3}, "electron_density_of_states_mass_mₑ": 4.5, "effective_density_of_conduction_states_at_300_K_per_cm3": 2.4e+20, "distance_to_the_next_conduction_band_of_its_spin_eV": 0.0, "hole_mass_mₑ": 0.39, "hole_masses_by_direction_mₑ": {"normal to the ab plane": 0.17, "along a": 1.1, "along b": 1.3}, "hole_density_of_states_mass_mₑ": 0.62, "effective_density_of_valence_states_at_300_K_per_cm3": 1.2e+19, "distance_to_the_next_valence_band_of_its_spin_eV": 0.66}, "ground_state": {"method": "r²SCAN", "program": "dft", "energy_above_hull_meV_per_atom": 58, "magnetic_order": "antiferromagnetic", "kind_of_order_is_decided_in_this_method": false}, "notes_on_the_results": {"notes": ["The gap of these bands, 0.37 eV, is well under HSE06's, 0.80, but HSE06 can overstate the gaps of such compounds, so either may be the nearer.", "The real crystal may be a metal, without these band edges.", "The magnetic cell is twice as large as the crystal's primitive cell. That folds the bands, so the next band can be the same one, brought from another wavevector.", "The remaining notes are on the crystal's structure and ground state.", "In its magnetic order, a distortion strains the crystal by up to 0.2% and shifts atoms by up to 0.01 Å, which is averaged out in the structure that is given.", "Without a U, the gap in r²SCAN of a compound with moments on an open d shell can be several times too narrow."]}, "run_times": {"this_property": ["r²SCAN single point with band energies, 6 runs (22 atoms, 96 k-points, spin-polarised): from 41 s (bands at 1 k-point) to 2.0 min (bands at 320 k-points) on 16 vCPUs (AMD EPYC), summing to 8.1 min.", "BoltzTraP2, band interpolation and Boltzmann transport (22 atoms, 16 bands, 558 irreducible k-points): 9 s on 4 vCPUs (AMD EPYC).", "Together these used 2.2 vCPU-hours."]}}